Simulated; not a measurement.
{"formula": "LaNi9Si2", "space_group": "I4_1/amd", "property": "orbital make-up of the electronic states", "method": {"name": "r²SCAN, with Löwdin's projections of the states", "program": "our DFT code", "known_error": "In our tests on 61 crystals, our DFT code and VASP agreed within 0.05 eV on a centre and 1 point on a share nine times in ten, but another choice of orbitals often changes a share by 10 to 60% of itself, and typically moves a centre by 0.1 eV, or by 0.3 for an early metal's d and 0.7 for a metal's p."}, "notes": ["Our DFT code projects the states on free atoms' orbitals, made orthogonal by Löwdin's method, and our own script averages over energy, so counts and shares are approximate.", "A shell's centre is the mean energy of the middle 80% of its filled states, over all its element's atoms, and its marks are the means around their 10% and 90% points. Its count includes its share of the bonds, so a formally empty shell has one too.", "Energies are from the Fermi level, and states are counted down to −12 eV, or −17 for La 5d and Si 3p. A shell may have gaps between its marks, so its centre is a mean and needn't be a level. Weight in a distant band can pull a mark far out, and the centre too.", "Densities of states are of both spins, and are converged to about 5%, except beside narrow peaks and in dips. Those at the Fermi level are averaged over about 0.1 eV, so beside a steep edge they take in its tail.", "The rest of the states lies in shells that aren't named, such as most elements' outer s, or in no orbital, as between the atoms. Most metals' empty p shells aren't projected on, so their neighbours' counts and shares take in part of that weight.", "The d shell of La is wide enough to take in part of the neighbours' states, so its weight in the filled states and at the Fermi level can be too high.", "The f shell of La is empty in the free atom, so its count is mixed in from other states, and its weight in the filled states and at the Fermi level depends much on the projection."], "structure": {"origin_choice": 2, "cell": {"a": 9.772, "c": 6.185}, "sites": [["La", "4a", 0, 0.75, 0.125], ["Ni", "4b", 0, 0.25, 0.375], ["Ni", "32i", 0.1254, 0.0462, 0.1901], ["Si", "8d", 0, 0, 0.5]], "relaxed_in": "r²SCAN", "starting_structure": "a calculated one from the Materials Project"}, "values": {"filled_shells": {"La 5d": {"electrons_per_atom": 2.4, "centre_eV": -2.9, "lower_mark_eV": -6.2, "upper_mark_eV": -0.8}, "La 4f": {"electrons_per_atom": 0.2, "centre_eV": -1.87, "lower_mark_eV": -4.0, "upper_mark_eV": -0.4}, "Ni 3d": {"electrons_per_atom": 8.9, "centre_eV": -1.96, "lower_mark_eV": -3.8, "upper_mark_eV": -0.5}, "Si 3p": {"electrons_per_atom": 3.1, "centre_eV": -4.75, "lower_mark_eV": -6.8, "upper_mark_eV": -1.8}}, "states_at_the_fermi_level_per_eV_per_atom": 0.54, "mean_states_per_eV_per_atom_in_ranges_from_the_fermi_level": {"−1.5 to 0 eV": 1.88, "−0.3 to 0 eV": 1.07, "0 to 0.3 eV": 0.43, "0 to 1.5 eV": 0.54}, "shares_at_the_fermi_level_percent": {"Ni 3d": 77, "Si 3p": 5, "La 5d": 4, "La 4f": 1, "the rest": 13}, "states_at_the_fermi_level_per_eV_per_atom_of_its_element": {"La 5d": 0.24, "La 4f": 0.041, "Ni 3d": 0.55, "Si 3p": 0.17}}, "ground_state": {"method": "r²SCAN", "program": "our DFT code", "energy_above_hull_meV_per_atom": 0, "magnetic_order": "none"}, "notes_on_the_results": {"notes": ["Within 1.5 eV of the Fermi level the density of states, per eV and atom and averaged over about 0.1 eV, is highest (2.59) at −1.15 eV. Within 1.5 eV of the Fermi level it is lowest (0.41) at +0.20 eV."]}, "run_times": {"this_property": ["Our DFT code, r²SCAN single point with density of states (24 atoms, 7×7×7 k-mesh, 13×13×13 k-mesh for the density of states): 94 s on 16 vCPUs (AMD EPYC)."]}}